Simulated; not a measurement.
{"formula": "La7Co2In2", "space_group": "Cmmm", "property": "Bader charges", "method": {"name": "r²SCAN, with Bader's analysis of the density", "program": "our DFT code", "known_error": "In our tests on over 100 crystals, our DFT code's and VASP's mean charges of an element differed by 0.01 e in the median, and by about 0.3 e at most, in perchlorates, where our DFT code's match a calculation with all the electrons."}, "notes": ["Sites are numbered by element in the order of the structure's list, and are given only where an element's atoms differ by 0.05 e or more.", "A Bader charge is not an oxidation state: in a salt it's usually smaller, and in an alloy it also counts how the atoms share the space.", "Our own script averages the atoms' charges, and gives any maximum of the density on a bond between two like atoms of a non-metal or metalloid to those atoms.", "Electrons between the atoms, as in an electride, count as an atom's unless the density has a maximum there.", "The remaining notes are on the crystal's structure and ground state.", "r²SCAN puts the magnetic metals Cr, Fe and Co too low in energy beside many of their compounds, so one that has been made can seem unstable, most of all where that element is among its competing phases."], "structure": {"cell": {"a": 8.168, "b": 11.691, "c": 7.202}, "sites": [["La", "2a", 0, 0, 0], ["La", "4l", 0, 0.5, 0.2261], ["La", "8m", 0.25, 0.25, 0.2401], ["Co", "4i", 0, 0.2846, 0], ["In", "4h", 0.1716, 0, 0.5]], "relaxed_in": "r²SCAN", "starting_structure": "a calculated one from the Alexandria database"}, "values": {"mean_charges_e": {"La": 0.93, "Co": -1.78, "In": -1.46}, "charges_of_unlike_sites_e": {"La1": 1.18, "La2": 0.88, "La3": 0.89}, "mean_basin_volumes_Å3": {"La": 29.4, "Co": 26.6, "In": 42.5}}, "ground_state": {"method": "r²SCAN", "program": "our DFT code", "energy_above_hull_meV_per_atom": 119, "magnetic_order": "none"}, "run_times": {"this_property": ["Our DFT code, r²SCAN single point with Bader charges (11 atoms, 288 k-points): 26 s on 16 vCPUs (Intel Xeon)."]}}